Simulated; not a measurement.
{"formula": "Fe14CoZn", "space_group": "Cmmm", "property": "magnetocrystalline anisotropy and orbital moments", "method": {"name": "r²SCAN with spin–orbit coupling, in the projected form, by second variation, summed by tetrahedra, without the spins' canting", "program": "dft", "known_error": "On 20 ferromagnetic metals in our tests, given their measured structures and orders, it had the measured easy direction for 16 and the anisotropy constant within a factor of two for 10, but another order can reverse its sign. r²SCAN has no unique form for spins that can tilt. On 60 random magnets with small cells, in the DFT code but with smearing, older PAW data and coarser k-meshes, the spin–orbit part in its multicollinear form, which we trust less, differed from the projected form's by a median of 21%, and had the other sign for 6."}, "notes": ["The anisotropy field is 2K/M, the magnetic hardness is √(K/μ₀M²), and the bound on the energy product is for a coercivity as large as that field.", "The anisotropy is for 0 K, and includes the dipolar energy. We haven't tested the orbital moments against measurements.", "An element's sites are numbered as they come in the structure.", "The remaining notes are on the crystal's structure and ground state.", "r²SCAN puts the magnetic metals Cr, Fe and Co too low in energy beside many of their compounds, so one that has been made can seem unstable, most of all where that element is among its competing phases.", "r²SCAN can give a metal moments that are too large, or that the real one lacks, and can choose the wrong order."], "values": {"anisotropy_constant_MJ_per_m3": 0.19, "anisotropy_energy_meV_per_magnetic_atom": 0.015, "easy_axis": "c", "hard_axis": "a", "direction_is_clear_of_the_k_point_error": true, "anisotropy_field_T": 0.21, "magnetic_hardness_parameter": 0.21, "bound_on_the_energy_product_kJ_per_m3": 355, "spin_magnetisation_T": 2.38, "orbital_moments_μB": {"spins along c": {"Fe1": 0.048, "Fe2": 0.046, "Fe3": 0.047, "Fe4": 0.047, "Fe5": 0.048, "Fe6": 0.048, "Co": 0.07, "Zn": -0.002}, "spins along b": {"Fe1": 0.048, "Fe2": 0.048, "Fe3": 0.045, "Fe4": 0.049, "Fe5": 0.046, "Fe6": 0.046, "Co": 0.067, "Zn": -0.002}}}, "structure": {"cell": {"a": 5.758, "b": 8.088, "c": 8.069}, "sites": [["Fe", "2a", 0, 0, 0], ["Fe", "2b", 0.5, 0, 0], ["Fe", "4e", 0.25, 0.25, 0], ["Fe", "4f", 0.25, 0.25, 0.5], ["Fe", "8n", 0, 0.2475, 0.2496], ["Fe", "8o", 0.256, 0, 0.2499], ["Co", "2c", 0.5, 0, 0.5], ["Zn", "2d", 0, 0, 0.5]], "relaxed_in": "r²SCAN", "starting_structure": "a calculated one from the Alexandria database"}, "ground_state": {"method": "r²SCAN", "program": "dft", "energy_above_hull_meV_per_atom": 9, "magnetic_order": "ferromagnetic"}, "notes_on_the_results": {"notes": ["Spin–orbit coupling is added to the collinear state by second variation. In r²SCAN the spin moments within atomic spheres are Fe1 2.82, Fe2 2.73, Fe3 2.77, Fe4 2.79, Fe5 2.72, Fe6 2.80, Co 1.93, Zn −0.09 μB. The magnetic atoms are taken to be those of Fe1, Fe2, Fe3, Fe4, Fe5, Fe6 and Co.", "The easiest direction is c. Spins along b cost 0.0152 meV per magnetic atom more, and along a, the hardest, 0.0302. The barrier between the first two is K = 0.194 MJ/m³, to within about 0.018 from the k-points and how they are summed.", "In meV per magnetic atom, the energy along b less that along c is made of +0.0188 from spin–orbit coupling in second variation with smearing, −0.0026 from removing the smearing and −0.0011 from the dipolar fields between the atoms (without a sample's shape). Half the change in each element's spin–orbit energy is Fe +0.0182, Co +0.0007, Zn −0.0003. That splits what two elements cause together equally between them, and would add up to the first part if second order were exact.", "Orbital moments are means over a site's atoms, projected on orthogonalised (Löwdin) atomic orbitals, in second variation, and positive where parallel to the atom's spin.", "The dipolar part is summed over the spin density of the run without spin–orbit coupling. It leaves out each atom's field on itself, taking an atom to be all the points that lie nearest to it. With touching spheres as the atoms, it would be −0.0010 meV per magnetic atom, in place of −0.0011.", "In its projected form, r²SCAN sees the spin density only along the direction that is being tested, so a tilt of the spins away from that direction has no exchange field. Symmetry lets the spins cant when they lie along some of these directions. The projected form leaves out the energy of that canting, which can exceed the whole anisotropy, and reverse its sign.", "The finest k-mesh has 2,048 points. The directions' energies are summed on it by tetrahedra, which have no smearing but converge more slowly with the k-mesh. The density, the spin and orbital moments and the elements' shares have a Gaussian smearing of 0.1 eV. The PAW data and the cutoff, of 561 eV, are the defaults of the DFT code."]}, "run_times": {"this_property": ["r²SCAN single point (16 atoms, 256 k-points, spin-polarised): 57 s on 8 vCPUs (Intel Xeon).", "NumPy and SciPy, dipolar sum over the spin density: 10 s on 8 vCPUs (Intel Xeon).", "r²SCAN single point with force-theorem magnetic anisotropy, continued from the converged state (16 atoms, 256 k-points, 2,048-point k-mesh for the non-self-consistent bands, spin-polarised): 31 min on 8 vCPUs (Intel Xeon).", "Together these used 4.3 vCPU-hours."]}}